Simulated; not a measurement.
{"formula": "Sc2PtAu6", "space_group": "C2/m", "property": "Bader charges", "method": {"name": "r²SCAN, with Bader's analysis of the density", "program": "our DFT code", "known_error": "In our tests on over 100 crystals, our DFT code's and VASP's mean charges of an element differed by 0.01 e in the median, and by about 0.3 e at most, in perchlorates, where our DFT code's match a calculation with all the electrons."}, "notes": ["Sites are numbered by element in the order of the structure's list, and are given only where an element's atoms differ by 0.05 e or more.", "A Bader charge is not an oxidation state: in a salt it's usually smaller, and in an alloy it also counts how the atoms share the space.", "Our own script averages the atoms' charges, and gives any maximum of the density on a bond between two like atoms of a non-metal or metalloid to those atoms.", "Electrons between the atoms, as in an electride, count as an atom's unless the density has a maximum there.", "The values leave out spin–orbit coupling."], "structure": {"cell": {"a": 12.99, "b": 3.893, "c": 6.772, "beta": 111.87}, "sites": [["Sc", "4i", 0.4415, 0, 0.6855], ["Pt", "2a", 0, 0, 0], ["Au", "4i", 0.1035, 0, 0.6638], ["Au", "4i", 0.2252, 0, 0.3348], ["Au", "4i", 0.3363, 0, 0.9975]], "relaxed_in": "r²SCAN", "starting_structure": "a calculated one from the Alexandria database"}, "values": {"mean_charges_e": {"Sc": 1.71, "Pt": -0.74, "Au": -0.45}, "charges_of_unlike_sites_e": {"Au1": -0.62, "Au2": -0.44, "Au3": -0.28}, "mean_basin_volumes_Å3": {"Sc": 10.0, "Pt": 20.0, "Au": 19.8}}, "ground_state": {"method": "r²SCAN", "program": "our DFT code", "energy_above_hull_meV_per_atom": 76, "magnetic_order": "none"}, "run_times": {"this_property": ["Our DFT code, r²SCAN single point with Bader charges (9 atoms, 648 k-points): 9 s on 16 vCPUs (AMD EPYC)."]}}